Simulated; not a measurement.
{"formula": "Ag2InGaTe4", "space_group": "I-42m", "property": "quasiparticle band gap", "method": {"name": "G₀W₀ from HSE06, without phonons or spin–orbit coupling", "program": "dft", "known_error": "In our tests on six crystals whose gaps in r²SCAN are too narrow to start from, G₀W₀ from HSE06 without spin–orbit coupling was 0.1 to 0.5 eV wider than the measured gap."}, "notes": ["Spin–orbit coupling on In and Te can narrow the gap by tenths of an eV or more where their p or d states form a band edge, above all a degenerate one.", "The DFT code gives the quasiparticle levels, and our own scripts extrapolate them in plane waves and k-points and interpolate them onto a denser mesh of k-points."], "structure": {"cell": {"a": 6.249, "c": 12.999}, "sites": [["Ag", "4d", 0, 0.5, 0.25], ["In", "2a", 0, 0, 0], ["Ga", "2b", 0, 0, 0.5], ["Te", "8i", 0.2372, 0.2372, 0.3763]], "relaxed_in": "r²SCAN+rVV10", "starting_structure": "a calculated one from the Alexandria database"}, "values": {"band_gap_eV": 0.88, "gap_type": "direct", "valence_top_at": "Γ", "conduction_bottom_at": "Γ", "least_direct_gap_eV": 0.88, "numerical_error_eV": 0.07, "quasiparticle_weight_at_valence_top": 0.76, "quasiparticle_weight_at_conduction_bottom": 0.78, "gap_between_the_same_states_in_HSE06_eV": 0.65, "gap_between_the_same_states_with_bare_exchange_eV": 5.4, "band_gap_with_spin_orbit_eV": null}, "measured": ["Measured on AgGa0.5In0.5Te2 (alloy, I-42d): band gap 1.14 eV (film, optical absorption).", "Measured on AgGa0.5In0.5Te2 (alloy, I-42d): band gap 1.16 eV (film, 295 K, optical absorption edge).", "Measured on AgGa0.5In0.5Te2 (alloy, I-42d): band gap 1.12 eV (film, 295 K, optical absorption edge)."], "ground_state": {"method": "r²SCAN+rVV10", "program": "dft", "energy_above_hull_meV_per_atom": 18, "band_gap_eV": 0.2, "band_gap_with_spin_orbit_eV": 0.0, "magnetic_order": "none"}, "notes_on_the_results": {"notes": ["On 64 k-points, with the screening and the empty bands cut off at 100 eV, G₀W₀'s gap is an unconverged 0.78 eV. Extrapolating the mesh, from 32 and 64 points, changes that by +0.05 eV. Extrapolating the basis, by runs with harder PAW files and cutoffs of up to 260 eV on a coarser mesh, and by a remainder that is fitted to higher cutoffs in small cells, changes it by +0.05 eV. The numerical error is about ±0.07 eV, mostly from the basis.", "The gap with spin–orbit coupling isn't given as a value. The coupling leaves r²SCAN with little or no gap. Adding its shifts all the same would leave 0.69 eV, which may be far out.", "The remaining notes are on the crystal's structure and ground state.", "Another structure of this formula, one from the Materials Project in space group I-4, lies 17 meV per atom below the crystal."]}, "run_times": {"this_property": ["G₀W₀@HSE06 quasiparticle energies with their ground state, 5 runs (8 atoms): from 38 s (4 k-points, 692 bands, 105 eV screening cutoff) to 2.4 min (4 k-points, 2,488 bands, 260 eV screening cutoff) on 16 vCPUs (AMD EPYC), summing to 5.8 min.", "G₀W₀@HSE06 quasiparticle energies with their ground state (8 atoms, 4 k-points, 640 bands, 100 eV screening cutoff): 28 s on 4 vCPUs (AMD EPYC).", "r²SCAN+rVV10 single point with band energies, 2 runs (8 atoms, 5×5×5 k-mesh): 8 s (bands at 1 k-point) and 13 s (bands at 8 k-points) on 4 vCPUs (AMD EPYC).", "r²SCAN single point, 2 runs (8 atoms): 11 s (36 k-points) and 19 s (147 k-points) on 4 vCPUs (Intel Xeon).", "r²SCAN single point with band energies, 4 runs (8 atoms, 5×5×5 k-mesh): from 20 s (bands at 10 k-points) to 55 s (bands at 61 k-points) on 4 vCPUs (Intel Xeon), summing to 2.0 min.", "r²SCAN+SOC single point with band energies (8 atoms, 75 k-points, with a search for the band edges over many further k-points): 19 s on 16 vCPUs (AMD EPYC).", "r²SCAN single point with band energies (8 atoms, 5×5×5 k-mesh, bands at 1 k-point): 10 s on 4 vCPUs (AMD EPYC).", "Together these used 1.9 vCPU-hours."]}}